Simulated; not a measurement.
{"material": "amorphous SiO₂/largely crystalline HfO₂ with an oxide layer of 75% Po and 25% In", "family": "dipole layers between amorphous silica and largely crystalline hafnia", "design": {"dopant": "Po", "codopant": "In", "share": 25}, "added_cations_1e14_per_cm2": {"In": 1.81, "Po": 5.44}, "method": "Learned potentials made this structure. NEP89 quenched the two films, and PET-MAD relaxed them, and then, with every mass set to 25 u, melted the middle of the stack at 5000 K, held it at 3200 K for 4.5 ps, cooled it to 1400 K in 9 ps and then to 100 K, and relaxed it. r²SCAN at 500 eV (PAW, Γ point, dipole correction) then relaxed it for up to 12 steps, towards 0.12 eV/Å. Atoms tagged 0 stayed where the potentials put them, and those tagged 2 moved as one body. The undoped stacks' and crystalline oxides' values were calculated beforehand in the DFT code, with the same PAW files. A threshold shift is the vacuum step of a blank, which is the same stack with a layer of HfO₂, less this stack's.", "check_against_measurements": "This method missed its check: for six elements, differences between mean shifts were 0.32 V off, where 0.25 was allowed and predicting no change gives 0.44. That supports a large change's direction, and not its size. The other quantities are unchecked. No measured shift was compared for In. No measured shift was compared for Po.", "limits": "There is no silicon channel, gate metal or fixed charge, and the layer was put at the interface by hand. The potentials have no explicit long-range electrostatics. PET-MAD's energies favour large dipoles more than r²SCAN's do, so it probably exaggerates differences between layers. The slab's free faces can set its gap. The melt's height is fixed by an assumed volume for each oxide, which the added thickness mostly repeats.", "note": "This is one small glass. Its step scatters from glass to glass by 0.6 to 1.2 V, depending on the layer, so only the mean of many is a prediction. A state's shares are as the DFT code divides it among the atoms, and another division would give other shares.", "zero_of_the_shifts": "The blank only adds HfO₂ to HfO₂, which should shift nothing, yet its vacuum step lies 0.26 ± 0.05 V from that of the stack with no layer, for an unknown cause. So the zero of these shifts is unsure by about that much, and those from the blank were mostly more negative than the measured ones.", "threshold_shift_of_all_cells_V": {"mean": -0.716, "standard_error": 0.068, "cells": 125, "mean_from_the_stack_with_no_layer": -0.455}, "r2SCAN": {"vacuum_step_hafnia_less_silica_eV": -0.078, "slab_gap_eV": 3.041, "highest_filled_state_shares": {"Si": 0.0, "O": 0.96, "Hf": 0.04, "Po": 0.0, "In": 0.0}, "lowest_empty_state_shares": {"Si": 0.02, "O": 0.47, "Hf": 0.04, "Po": 0.47, "In": 0.0}, "threshold_shift_V": -1.943, "largest_force_left_eV_per_angstrom": 0.19, "dopants": {"In": {"effective_coordination_number": 4.07, "oxygen_bond_angstrom": 2.081, "share_of_its_oxygens_on_Si": 0.78, "share_of_its_oxygens_on_Hf": 0.33}, "Po": {"effective_coordination_number": 3.62, "oxygen_bond_angstrom": 2.083, "share_of_its_oxygens_on_Si": 0.4, "share_of_its_oxygens_on_Hf": 0.64}}, "Si_O_Si_bridges": 39, "oxygens_on_one_Si": 18, "O_O_bonds": 0}, "structure_from_the_learned_potentials": {"cell_angstrom": [10.5, 10.5, 29.0], "elements": "Si O O Si O O Si O O O O O O O O O O O Si Si O Si O O O O Si Si O O Si O O Si Si O Si O Si Si O O O O Si Si O O O O O O O Si Si O O O Si Si Si O O Si O O O Si O O O Si O Hf Hf O Hf O O O Hf O O Hf O O O O O O Hf Hf Hf O O O O Hf O Hf Hf O O Hf Hf O O Hf O Hf Hf O Hf O Hf O Hf O O O O O Hf O O Hf O O O Hf O O O O O O O O O O O Hf O Hf O Po Po O O O Po O In O O O In O Po O O O Po Po O O O", "tags": "11011001011100100110111101100100010001010000011110010010001101101000101011122212211221222112121122221112122112222112111122112212112121122122111211111111111111111111111", "positions_angstrom": [[2.909, 9.387, 10.788], [3.487, 6.615, 9.606], [6.627, 9.704, 5.179], [7.995, 2.28, 12.903], [3.19, 5.688, 12.15], [6.718, 4.893, 7.373], [4.509, 2.993, 8.086], [5.881, 2.944, 8.96], [7.6, 8.615, 7.471], [0.678, 1.574, 12.948], [8.129, 2.261, 16.663], [7.005, 10.033, 9.818], [5.556, 5.339, 5.036], [1.045, 4.351, 5.697], [3.978, 9.794, 9.642], [8.348, 3.036, 8.036], [1.243, 9.675, 5.31], [7.482, 4.81, 9.939], [3.992, 6.654, 11.142], [0.204, 8.68, 6.087], [5.56, 6.206, 11.29], [7.082, 10.369, 11.443], [4.933, 4.275, 15.604], [2.026, 2.101, 10.305], [4.457, 6.346, 7.156], [7.718, 1.405, 11.583], [5.963, 8.769, 16.128], [7.862, 9.688, 6.256], [9.864, 2.401, 6.0], [7.172, 7.389, 9.615], [4.021, 10.445, 8.196], [7.293, 3.114, 5.588], [2.915, 6.08, 5.063], [0.68, 2.198, 9.404], [3.371, 5.82, 8.218], [4.822, 3.277, 6.507], [7.117, 3.914, 8.617], [9.321, 8.939, 9.673], [1.555, 5.878, 5.952], [7.091, 6.243, 10.714], [3.652, 4.265, 8.636], [3.831, 10.454, 5.075], [1.917, 5.953, 7.534], [3.85, 1.557, 8.285], [6.113, 4.17, 6.034], [10.294, 0.62, 13.977], [8.214, 6.338, 11.873], [10.451, 9.609, 13.601], [5.58, 0.04, 12.032], [1.891, 1.73, 5.928], [5.171, 9.845, 7.214], [0.19, 0.692, 9.024], [8.015, 0.734, 6.745], [0.844, 2.901, 6.433], [1.786, 5.594, 13.0], [9.223, 9.119, 5.578], [2.683, 10.059, 7.36], [0.941, 3.118, 8.046], [0.23, 9.569, 9.155], [7.78, 8.792, 9.107], [2.395, 0.167, 5.874], [2.173, 5.497, 14.546], [7.633, 4.703, 15.8], [8.362, 2.306, 6.566], [2.746, 10.469, 11.956], [4.749, 7.971, 5.157], [0.517, 7.113, 5.695], [4.431, 6.442, 5.541], [1.453, 9.088, 10.116], [0.293, 8.938, 7.694], [8.766, 3.723, 12.687], [5.069, 9.499, 5.615], [8.727, 5.827, 18.1], [4.139, 2.151, 18.991], [9.28, 9.27, 19.306], [3.676, 9.151, 22.145], [4.794, 7.402, 22.433], [6.158, 0.399, 23.906], [3.398, 6.43, 17.247], [3.675, 5.656, 22.145], [4.791, 0.401, 22.431], [0.83, 9.353, 18.75], [0.284, 7.196, 17.529], [7.457, 9.145, 23.534], [3.676, 2.153, 22.143], [1.166, 4.137, 12.435], [8.926, 5.648, 22.145], [6.203, 2.145, 21.947], [8.601, 0.395, 23.956], [9.278, 7.095, 14.766], [2.129, 8.016, 17.612], [2.208, 9.149, 23.538], [2.923, 4.714, 16.275], [3.352, 3.903, 23.957], [4.503, 3.866, 20.295], [10.148, 4.033, 20.219], [8.601, 3.894, 23.955], [4.791, 3.904, 22.431], [8.606, 7.397, 23.962], [7.454, 2.144, 23.532], [7.35, 0.553, 17.222], [3.378, 8.989, 18.982], [10.035, 2.906, 10.297], [2.206, 2.151, 23.533], [2.423, 0.72, 15.936], [0.91, 3.902, 23.907], [8.928, 9.145, 22.144], [5.382, 9.105, 19.604], [5.783, 9.443, 17.652], [10.045, 7.397, 22.437], [10.041, 3.896, 22.432], [0.957, 9.14, 21.954], [7.456, 5.646, 23.534], [7.78, 3.477, 19.178], [9.294, 2.259, 19.667], [3.358, 7.404, 23.964], [0.275, 5.727, 19.143], [9.814, 7.345, 20.175], [2.245, 1.716, 19.431], [4.777, 0.432, 20.217], [6.204, 9.143, 21.95], [6.164, 7.397, 23.907], [6.834, 3.699, 17.475], [4.932, 7.217, 20.231], [6.16, 3.9, 23.905], [2.206, 5.652, 23.537], [6.612, 2.821, 13.642], [0.953, 2.145, 21.949], [10.204, 0.398, 20.337], [8.89, 7.336, 16.582], [6.204, 5.647, 21.949], [5.928, 1.958, 17.847], [0.954, 5.645, 21.951], [2.124, 6.276, 19.454], [0.312, 0.972, 15.51], [3.352, 0.403, 23.956], [8.925, 2.144, 22.141], [10.395, 2.139, 18.048], [0.914, 7.396, 23.912], [0.91, 0.401, 23.907], [8.034, 0.485, 19.144], [3.996, 5.533, 19.285], [2.142, 9.281, 16.174], [10.042, 0.396, 22.432], [8.833, 1.352, 13.925], [2.013, 10.337, 20.101], [6.37, 4.798, 14.292], [7.365, 8.205, 19.474], [0.968, 4.658, 17.392], [6.879, 7.474, 16.284], [10.442, 3.112, 16.302], [7.861, 9.216, 12.227], [4.992, 10.106, 13.861], [1.978, 2.866, 15.847], [0.575, 6.556, 12.466], [3.46, 0.944, 14.262], [9.369, 7.99, 12.94], [3.608, 1.065, 17.362], [7.464, 6.124, 19.781], [3.618, 8.161, 11.595], [4.713, 8.542, 15.14], [6.664, 10.144, 15.458], [9.937, 4.692, 11.344], [2.526, 1.946, 12.328], [8.792, 9.286, 17.327], [6.002, 5.452, 18.44], [3.741, 3.912, 17.963]]}, "structure_after_r2SCAN": {"cell_angstrom": [10.5, 10.5, 29.0], "elements": "Si O O Si O O Si O O O O O O O O O O O Si Si O Si O O O O Si Si O O Si O O Si Si O Si O Si Si O O O O Si Si O O O O O O O Si Si O O O Si Si Si O O Si O O O Si O O O Si O Hf Hf O Hf O O O Hf O O Hf O O O O O O Hf Hf Hf O O O O Hf O Hf Hf O O Hf Hf O O Hf O Hf Hf O Hf O Hf O Hf O O O O O Hf O O Hf O O O Hf O O O O O O O O O O O Hf O Hf O Po Po O O O Po O In O O O In O Po O O O Po Po O O O", "tags": "11011001011100100110111101100100010001010000011110010010001101101000101011122212211221222112121122221112122112222112111122112212112121122122111211111111111111111111111", "positions_angstrom": [[2.837, 9.383, 10.757], [3.437, 6.628, 9.601], [6.627, 9.704, 5.179], [7.793, 2.343, 12.847], [3.088, 5.705, 12.136], [6.718, 4.893, 7.373], [4.509, 2.993, 8.086], [5.88, 2.945, 8.953], [7.6, 8.615, 7.471], [0.473, 1.533, 12.939], [7.683, 2.04, 16.539], [6.902, 10.059, 9.764], [5.556, 5.339, 5.036], [1.045, 4.351, 5.697], [3.923, 9.77, 9.626], [8.348, 3.036, 8.036], [1.243, 9.675, 5.31], [7.442, 4.827, 9.927], [3.916, 6.658, 11.145], [0.204, 8.68, 6.087], [5.48, 6.203, 11.269], [6.913, 10.4, 11.4], [4.719, 4.189, 15.473], [1.982, 2.124, 10.339], [4.457, 6.346, 7.156], [7.55, 1.437, 11.53], [5.606, 8.474, 15.887], [7.862, 9.688, 6.256], [9.864, 2.401, 6.0], [7.099, 7.408, 9.6], [4.021, 10.445, 8.196], [7.293, 3.114, 5.588], [2.915, 6.08, 5.063], [0.661, 2.208, 9.406], [3.371, 5.82, 8.218], [4.822, 3.277, 6.507], [7.117, 3.914, 8.617], [9.255, 8.981, 9.659], [1.555, 5.878, 5.952], [7.01, 6.252, 10.688], [3.652, 4.265, 8.636], [3.831, 10.454, 5.075], [1.917, 5.953, 7.534], [3.85, 1.557, 8.285], [6.113, 4.17, 6.034], [10.011, 0.57, 13.891], [8.116, 6.33, 11.848], [10.202, 9.576, 13.452], [5.405, 0.098, 11.955], [1.891, 1.73, 5.928], [5.171, 9.845, 7.214], [0.182, 0.696, 9.018], [8.015, 0.734, 6.745], [0.844, 2.901, 6.433], [1.655, 5.575, 12.947], [9.223, 9.119, 5.578], [2.683, 10.059, 7.36], [0.941, 3.118, 8.046], [0.18, 9.579, 9.148], [7.714, 8.817, 9.106], [2.395, 0.167, 5.874], [1.989, 5.404, 14.491], [7.42, 4.556, 15.834], [8.362, 2.306, 6.566], [2.631, 10.461, 11.921], [4.749, 7.971, 5.157], [0.517, 7.113, 5.695], [4.431, 6.442, 5.541], [1.391, 9.048, 10.094], [0.293, 8.938, 7.694], [8.737, 3.682, 12.654], [5.069, 9.499, 5.615], [8.426, 5.59, 18.059], [3.757, 1.901, 18.926], [8.867, 9.016, 19.173], [3.251, 8.931, 21.967], [4.368, 7.182, 22.256], [5.733, 0.179, 23.728], [3.062, 6.209, 17.151], [3.249, 5.436, 21.967], [4.366, 0.181, 22.253], [0.421, 9.142, 18.576], [-0.066, 6.936, 17.368], [7.032, 8.925, 23.356], [3.251, 1.933, 21.965], [1.088, 4.114, 12.344], [8.501, 5.428, 21.967], [5.777, 1.925, 21.769], [8.176, 0.175, 23.778], [8.987, 6.857, 14.643], [1.754, 7.795, 17.488], [1.783, 8.929, 23.36], [2.646, 4.486, 16.18], [2.927, 3.683, 23.779], [4.088, 3.656, 20.136], [9.66, 3.805, 20.059], [8.176, 3.674, 23.777], [4.366, 3.684, 22.253], [8.181, 7.177, 23.784], [7.028, 1.924, 23.354], [6.938, 0.306, 17.048], [2.975, 8.784, 18.852], [9.984, 2.932, 10.233], [1.78, 1.932, 23.355], [2.081, 0.49, 15.818], [0.484, 3.682, 23.729], [8.502, 8.925, 21.967], [5.014, 8.858, 19.418], [5.384, 9.069, 17.429], [9.62, 7.177, 22.259], [9.616, 3.676, 22.254], [0.531, 8.92, 21.776], [7.031, 5.426, 23.356], [7.262, 3.22, 19.037], [8.801, 2.023, 19.549], [2.932, 7.184, 23.786], [-0.079, 5.508, 19.072], [9.463, 7.139, 20.046], [1.865, 1.527, 19.35], [4.374, 0.182, 20.052], [5.779, 8.923, 21.772], [5.739, 7.177, 23.73], [6.311, 3.422, 17.324], [4.518, 7.01, 20.068], [5.734, 3.68, 23.728], [1.78, 5.432, 23.359], [6.44, 3.022, 13.486], [0.527, 1.925, 21.771], [9.744, 0.178, 20.16], [8.539, 7.023, 16.474], [5.778, 5.427, 21.771], [5.49, 1.621, 17.671], [0.529, 5.426, 21.774], [1.775, 6.097, 19.311], [-0.021, 0.792, 15.456], [2.926, 0.183, 23.778], [8.5, 1.924, 21.964], [9.962, 1.907, 17.961], [0.489, 7.176, 23.734], [0.485, 0.181, 23.729], [7.555, 0.19, 18.982], [3.65, 5.346, 19.137], [1.861, 9.041, 16.024], [9.616, 0.176, 22.254], [8.576, 1.352, 13.872], [1.606, 10.119, 19.941], [6.198, 4.925, 14.351], [6.98, 7.903, 19.345], [0.679, 4.4, 17.34], [6.509, 7.143, 15.947], [10.119, 2.909, 16.265], [7.643, 9.198, 12.161], [4.652, 9.894, 13.649], [1.641, 2.684, 15.698], [0.44, 6.528, 12.424], [3.25, 0.827, 14.234], [9.142, 7.934, 12.923], [3.144, 0.803, 17.317], [7.103, 5.819, 19.655], [3.565, 8.176, 11.596], [4.402, 8.253, 14.83], [6.317, 9.868, 15.277], [9.846, 4.652, 11.32], [2.336, 1.905, 12.387], [8.379, 8.952, 17.188], [5.66, 5.281, 18.298], [3.609, 3.662, 17.757]]}, "run_times": ["melt and quench of 2 cells with the learned potential PET-MAD, 64 runs (167 atoms): 2,156 to 4,934 s each on 4 vCPUs (AMD EPYC, Intel Xeon).", "r²SCAN relaxation, 125 runs (167 atoms): 555 to 2,486 s each on 16 vCPUs (AMD EPYC, Intel Xeon).", "HSE06 single point, 4 runs (167 atoms): 668 to 1,699 s each on 16 vCPUs (AMD EPYC, Intel Xeon)."]}